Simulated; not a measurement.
{"formula": "Cr5Mn", "space_group": "C2/m", "property": "magnetic ground state among collinear orders", "method": {"name": "r²SCAN", "program": "dft", "known_error": "On metals of V to Ni other than oxides and halides in our tests, it told rightly whether a magnet has a net moment or is an antiferromagnet in 82 of 96, made strong magnets' net moments 14% too large on average, and gave moments to 13 of 22 that have no magnetic order. Its competing phases and elements may have used any of our builds. Put on one zero, their energies agreed within 0.13 meV per atom in nine of ten, but about one magnetic run in fifty ended in another state."}, "notes": ["The moments are spins alone, and a site's is that within a sphere whose radius is about 0.4 of its atom's shortest bond.", "A label such as Cr1 counts that element's sites, in the structure's order.", "r²SCAN puts the magnetic metals Cr, Fe and Co too low in energy beside many of their compounds, so one that has been made can seem unstable, most of all where that element is among its competing phases.", "Plain r²SCAN's moments in the antiferromagnetic metals that we tested were about right where the measured ones are large, but 1 to 2 μB too high where those are about 2 μB or less. Plain r²SCAN also gives moments, small or large, to many metals that have no magnetic order.", "r²SCAN's large moments on Cr made several metals' volumes over 5% too large in our tests."], "caution": "Some of these results are doubtful; see the notes after them.", "structure": {"cell": {"a": 9.466, "b": 2.979, "c": 5.969, "beta": 108.37}, "sites": [["Cr", "2a", 0, 0, 0], ["Cr", "4i", 0.3329, 0, 0.6678], ["Cr", "4i", 0.3323, 0, 0.165], ["Mn", "2c", 0, 0, 0.5]], "relaxed_in": "r²SCAN", "starting_structure": "a calculated one from the Alexandria database"}, "values": {"magnetic_order": "antiferromagnetic", "kind_of_order_is_decided_in_this_method": true, "net_moment_μB_per_formula_unit": 0.0, "site_moments_μB": {"Cr1": [2.68, -2.68], "Cr2": [2.65, -2.65], "Cr3": [2.6, -2.6], "Mn": [3.49, -3.49]}, "list_of_orders": [{"order": "the ground state's order (spins opposed in all of the Cr3–Cr3 pairs at 2.57 Å, all of the Cr2–Cr3 pairs at 2.58 Å and all of the Cr1–Cr2 pairs at 2.58 Å)", "energy_meV_per_magnetic_atom": -369}, {"order": "spins opposed in none of the Cr3–Cr3 pairs at 2.57 Å, none of the Cr2–Cr3 pairs at 2.58 Å and all of the Cr1–Cr2 pairs at 2.58 Å (1.8 to 2.3 μB on Cr)", "energy_meV_per_magnetic_atom": 0}, {"order": "spins opposed in none of the Cr3–Cr3 pairs at 2.57 Å, all of the Cr2–Cr3 pairs at 2.58 Å and none of the Cr1–Cr2 pairs at 2.58 Å", "energy_meV_per_magnetic_atom": 88}]}, "ground_state": {"method": "r²SCAN", "program": "dft", "energy_above_hull_meV_per_atom": 26}, "notes_on_the_results": {"notes": ["By their coarse meshes of k-points, the list's energies can be several meV off.", "Spins are opposed in all of the Cr3–Cr3 pairs at 2.57 Å and in all of the Cr2–Cr3 pairs at 2.58 Å. The spins form alternating (010) layers, 1.5 Å apart.", "This is the lowest state found from 53 collinear starts. The list's distances and energies, per Cr or Mn atom, are from rougher runs with fewer k-points, on one structure close to the final one. With the two compared states relaxed and with the full k-points, this state lies 278 meV per Cr or Mn atom below the state whose large Mn spins are parallel. The list leaves out further states, from +99 up.", "In the relaxed state with parallel spins, an ion's moment is under half of its size here, so that difference isn't a coupling of the spins."]}}